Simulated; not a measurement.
{"material": "amorphous SiO₂/largely crystalline HfO₂ with an oxide layer of 50% Al and 50% Na", "family": "dipole layers between amorphous silica and largely crystalline hafnia", "design": {"dopant": "Na", "codopant": "Al", "share": 50}, "added_cations_1e14_per_cm2": {"Al": 3.63, "Na": 3.63}, "method": "Learned potentials made this structure. NEP89 quenched the two films, and PET-MAD relaxed them, and then, with every mass set to 25 u, melted the middle of the stack at 5000 K, held it at 3200 K for 4.5 ps, cooled it to 1400 K in 9 ps and then to 100 K, and relaxed it. r²SCAN at 500 eV (PAW, Γ point, dipole correction) then relaxed it for up to 12 steps, towards 0.12 eV/Å. Atoms tagged 0 stayed where the potentials put them, and those tagged 2 moved as one body. The undoped stacks' and crystalline oxides' values were calculated beforehand in the DFT code, with the same PAW files. A threshold shift is the vacuum step of a blank, which is the same stack with a layer of HfO₂, less this stack's.", "check_against_measurements": "This method missed its check: for six elements, differences between mean shifts were 0.32 V off, where 0.25 was allowed and predicting no change gives 0.44. That supports a large change's direction, and not its size. The other quantities are unchecked. Measured with Al alone, in other stacks: +40 mV for each 10¹⁴/cm² (Suarez-Segovia et al., IEEE Electron Device Letters), and +0.12 V for 0.56 nm of its oxide (Zheng et al., IEEE Transactions on Electron Devices, 2022). No measured shift was compared for Na.", "limits": "There is no silicon channel, gate metal or fixed charge, and the layer was put at the interface by hand. The potentials have no explicit long-range electrostatics. PET-MAD's energies favour large dipoles more than r²SCAN's do, so it probably exaggerates differences between layers. The slab's free faces can set its gap. The melt's height is fixed by an assumed volume for each oxide, which the added thickness mostly repeats.", "note": "This is one small glass. Its step scatters from glass to glass by 0.6 to 1.2 V, depending on the layer, so only the mean of many is a prediction. A state's shares are as the DFT code divides it among the atoms, and another division would give other shares.", "zero_of_the_shifts": "The blank only adds HfO₂ to HfO₂, which should shift nothing, yet its vacuum step lies 0.26 ± 0.05 V from that of the stack with no layer, for an unknown cause. So the zero of these shifts is unsure by about that much, and those from the blank were mostly more negative than the measured ones.", "threshold_shift_of_all_cells_V": {"mean": -0.811, "standard_error": 0.077, "cells": 125, "mean_from_the_stack_with_no_layer": -0.545}, "r2SCAN": {"vacuum_step_hafnia_less_silica_eV": 0.687, "slab_gap_eV": 3.593, "highest_filled_state_shares": {"Si": 0.01, "O": 0.96, "Hf": 0.03, "Na": 0.0, "Al": 0.0}, "lowest_empty_state_shares": {"Si": 0.25, "O": 0.68, "Hf": 0.01, "Na": 0.04, "Al": 0.02}, "threshold_shift_V": -2.079, "largest_force_left_eV_per_angstrom": 0.104, "dopants": {"Al": {"effective_coordination_number": 3.96, "oxygen_bond_angstrom": 1.769, "share_of_its_oxygens_on_Si": 0.31, "share_of_its_oxygens_on_Hf": 0.69}, "Na": {"effective_coordination_number": 4.35, "oxygen_bond_angstrom": 2.454, "share_of_its_oxygens_on_Si": 0.39, "share_of_its_oxygens_on_Hf": 0.61}}, "Si_O_Si_bridges": 44, "oxygens_on_one_Si": 8, "O_O_bonds": 0}, "structure_from_the_learned_potentials": {"cell_angstrom": [10.5, 10.5, 28.0], "elements": "Si O O O O O O O O O Si Si O Si O O O O O Si O O Si Si Si O O Si O O O O O Si Si Si Si O O O Si O Si O O Si O Si O O O O O O O Si Si O O Si O Si Si O O Si O O O O O Si Hf Hf O Hf Hf O O O Hf O Hf O O O O O O O O O O O Hf Hf O O O O O O O O O O O Hf O O O Hf O Hf Hf O Hf O O Hf O Hf Hf O O Hf O O Hf O O Hf Hf O Hf O O O Hf O Hf O O Hf O Na Na O O O O Al Al O Al Na Na O O Al", "tags": "0100100000001111101000011001101000111101010101101010101100100110000111101112121222122222222111221122211212211212121112121222111221112121111212211111111111111111", "positions_angstrom": [[1.001, 0.464, 6.118], [0.576, 9.668, 10.193], [0.733, 9.462, 5.491], [10.414, 1.648, 5.777], [2.526, 9.253, 11.782], [9.079, 9.995, 8.455], [3.467, 5.588, 7.33], [7.79, 6.24, 5.13], [2.524, 7.428, 5.505], [0.857, 7.606, 7.443], [3.625, 1.691, 6.582], [9.263, 5.832, 5.713], [7.167, 10.308, 16.309], [4.084, 9.636, 11.501], [6.456, 1.774, 12.158], [7.533, 4.055, 12.096], [7.078, 6.602, 11.572], [1.061, 4.887, 7.68], [0.194, 10.107, 12.892], [0.24, 6.236, 8.073], [2.949, 3.075, 7.068], [9.174, 3.035, 7.81], [0.988, 7.881, 5.84], [7.997, 5.336, 11.213], [0.14, 2.199, 10.945], [4.939, 6.402, 5.182], [7.831, 2.153, 5.752], [6.983, 0.389, 14.746], [0.284, 6.292, 9.673], [4.55, 7.909, 7.262], [4.949, 1.875, 9.984], [6.599, 3.22, 7.81], [0.977, 0.293, 7.724], [2.572, 4.368, 7.943], [7.79, 2.497, 11.66], [10.497, 0.059, 8.978], [0.375, 5.321, 10.978], [7.323, 8.958, 10.286], [10.41, 6.859, 5.12], [5.157, 8.466, 11.833], [3.802, 6.824, 6.297], [7.768, 2.38, 10.03], [9.294, 2.764, 6.186], [7.867, 4.85, 9.607], [5.089, 1.95, 5.914], [6.288, 7.832, 10.876], [3.035, 4.389, 9.532], [7.906, 3.385, 8.787], [10.216, 1.517, 9.57], [3.947, 0.714, 7.815], [4.254, 0.572, 12.208], [9.305, 6.053, 7.337], [1.406, 1.334, 11.481], [6.349, 5.993, 7.292], [9.354, 2.062, 12.006], [4.9, 1.937, 11.636], [7.565, 9.588, 8.786], [6.233, 4.165, 5.355], [1.68, 5.454, 11.884], [6.339, 5.727, 5.685], [6.504, 0.295, 8.56], [4.963, 0.557, 9.045], [1.175, 10.173, 11.643], [2.498, 0.951, 5.67], [7.126, 8.416, 7.767], [6.422, 2.822, 6.223], [9.533, 4.225, 5.46], [9.489, 5.655, 11.737], [5.617, 7.079, 9.557], [0.338, 3.742, 10.576], [4.36, 9.825, 9.894], [5.906, 7.376, 7.997], [1.949, 2.834, 18.764], [1.452, 1.708, 15.964], [8.301, 1.072, 14.138], [8.811, 6.99, 22.451], [5.222, 8.452, 18.685], [1.808, 8.245, 20.867], [3.791, 7.054, 18.264], [1.811, 0.27, 21.061], [3.56, 9.657, 21.35], [5.31, 8.245, 20.869], [7.376, 5.528, 17.367], [0.063, 5.841, 22.874], [3.56, 3.034, 22.822], [8.81, 5.518, 21.065], [0.06, 8.28, 22.823], [5.309, 2.994, 20.865], [7.056, 3.033, 22.821], [7.06, 8.283, 22.826], [3.562, 0.594, 22.875], [6.481, 1.98, 17.911], [3.463, 4.316, 19.183], [1.849, 8.827, 16.73], [3.56, 4.405, 21.35], [0.06, 9.655, 21.353], [1.32, 6.301, 17.852], [3.467, 9.407, 19.264], [0.061, 3.032, 22.82], [7.059, 0.593, 22.88], [1.811, 2.995, 20.865], [7.017, 9.454, 19.265], [0.298, 4.103, 19.178], [3.561, 5.843, 22.878], [6.808, 7.481, 17.734], [8.809, 8.245, 20.869], [5.312, 0.269, 21.061], [0.087, 8.591, 15.24], [4.738, 9.415, 16.929], [5.309, 5.519, 21.062], [0.081, 9.077, 19.15], [7.06, 9.656, 21.355], [8.953, 8.272, 14.248], [1.812, 6.99, 22.449], [5.346, 3.337, 18.758], [8.988, 6.431, 18.618], [7.444, 8.256, 15.463], [8.809, 0.269, 21.066], [3.428, 8.554, 14.381], [5.311, 1.74, 22.449], [3.489, 5.782, 15.282], [8.81, 1.741, 22.45], [5.31, 6.99, 22.451], [7.059, 5.844, 22.875], [3.179, 0.7, 15.776], [5.212, 0.922, 16.812], [9.228, 8.403, 16.734], [0.061, 0.593, 22.876], [1.811, 1.742, 22.448], [0.801, 1.547, 17.826], [2.093, 3.662, 16.864], [1.888, 8.182, 18.63], [7.059, 4.406, 21.35], [0.424, 2.447, 14.409], [0.061, 4.406, 21.35], [6.542, 9.459, 14.097], [7.023, 4.443, 19.179], [7.077, 6.268, 15.467], [8.696, 8.375, 18.695], [1.813, 5.52, 21.059], [2.842, 6.822, 13.759], [3.556, 8.284, 22.82], [8.809, 2.994, 20.867], [3.281, 5.372, 17.204], [4.133, 3.29, 11.964], [5.597, 5.101, 14.07], [5.283, 4.692, 9.081], [0.27, 0.115, 15.36], [5.284, 4.703, 17.217], [4.066, 5.935, 12.357], [3.867, 1.934, 18.16], [10.019, 0.972, 13.934], [3.267, 4.722, 11.382], [0.968, 6.988, 14.41], [3.277, 9.423, 15.861], [8.804, 2.399, 18.593], [10.144, 4.731, 14.725], [5.772, 1.466, 14.996], [9.163, 4.682, 16.848], [10.295, 5.355, 18.051]]}, "structure_after_r2SCAN": {"cell_angstrom": [10.5, 10.5, 28.0], "elements": "Si O O O O O O O O O Si Si O Si O O O O O Si O O Si Si Si O O Si O O O O O Si Si Si Si O O O Si O Si O O Si O Si O O O O O O O Si Si O O Si O Si Si O O Si O O O O O Si Hf Hf O Hf Hf O O O Hf O Hf O O O O O O O O O O O Hf Hf O O O O O O O O O O O Hf O O O Hf O Hf Hf O Hf O O Hf O Hf Hf O O Hf O O Hf O O Hf Hf O Hf O O O Hf O Hf O O Hf O Na Na O O O O Al Al O Al Na Na O O Al", "tags": "0100100000001111101000011001101000111101010101101010101100100110000111101112121222122222222111221122211212211212121112121222111221112121111212211111111111111111", "positions_angstrom": [[1.001, 0.464, 6.118], [0.7, 9.56, 10.02], [0.733, 9.462, 5.491], [10.414, 1.648, 5.777], [2.516, 9.159, 11.732], [9.079, 9.995, 8.455], [3.467, 5.588, 7.33], [7.79, 6.24, 5.13], [2.524, 7.428, 5.505], [0.857, 7.606, 7.443], [3.625, 1.691, 6.582], [9.263, 5.832, 5.713], [7.239, 9.431, 16.232], [4.063, 9.49, 11.452], [6.431, 1.77, 12.208], [7.419, 4.057, 12.039], [7.198, 6.622, 11.533], [1.061, 4.887, 7.68], [0.003, 9.778, 12.572], [0.24, 6.236, 8.073], [2.949, 3.075, 7.068], [9.174, 3.035, 7.81], [0.988, 7.881, 5.84], [8.032, 5.308, 11.21], [0.086, 2.103, 11.02], [4.939, 6.402, 5.182], [7.831, 2.153, 5.752], [7.066, -0.456, 14.681], [0.295, 6.216, 9.68], [4.55, 7.909, 7.262], [4.939, 1.786, 10.028], [6.599, 3.22, 7.81], [0.977, 0.293, 7.724], [2.572, 4.368, 7.943], [7.732, 2.499, 11.632], [10.501, 0.032, 8.966], [0.413, 5.204, 10.966], [7.309, 8.975, 10.287], [10.41, 6.859, 5.12], [5.116, 8.319, 11.787], [3.802, 6.824, 6.297], [7.706, 2.365, 10.006], [9.294, 2.764, 6.186], [7.914, 4.84, 9.592], [5.089, 1.95, 5.914], [6.328, 7.801, 10.88], [3.076, 4.308, 9.501], [7.906, 3.385, 8.787], [10.145, 1.431, 9.639], [3.947, 0.714, 7.815], [4.328, 0.372, 12.221], [9.305, 6.053, 7.337], [1.344, 1.192, 11.504], [6.349, 5.993, 7.292], [9.271, 2.122, 12.028], [4.871, 1.781, 11.676], [7.565, 9.588, 8.786], [6.233, 4.165, 5.355], [1.748, 5.328, 11.837], [6.339, 5.727, 5.685], [6.504, 0.295, 8.56], [4.954, 0.505, 9.048], [1.149, 10.019, 11.531], [2.498, 0.951, 5.67], [7.126, 8.416, 7.767], [6.422, 2.822, 6.223], [9.533, 4.225, 5.46], [9.535, 5.492, 11.743], [5.665, 7.046, 9.549], [0.409, 3.621, 10.573], [4.362, 9.738, 9.85], [5.906, 7.376, 7.997], [2.084, 1.935, 18.743], [1.584, 0.932, 15.926], [8.355, 0.309, 14.127], [8.92, 6.062, 22.419], [5.329, 7.559, 18.656], [1.916, 7.316, 20.834], [3.894, 6.154, 18.257], [1.92, -0.659, 21.029], [3.669, 8.728, 21.318], [5.419, 7.316, 20.836], [7.488, 4.642, 17.33], [0.172, 4.912, 22.842], [3.669, 2.105, 22.789], [8.919, 4.589, 21.032], [0.169, 7.352, 22.791], [5.418, 2.065, 20.833], [7.165, 2.104, 22.788], [7.169, 7.354, 22.794], [3.67, -0.335, 22.843], [6.593, 1.141, 17.819], [3.569, 3.433, 19.132], [1.948, 8.001, 16.799], [3.67, 3.477, 21.318], [0.169, 8.726, 21.32], [1.421, 5.409, 17.798], [3.57, 8.498, 19.236], [0.17, 2.103, 22.787], [7.168, -0.336, 22.847], [1.92, 2.066, 20.833], [7.111, 8.565, 19.223], [0.42, 3.202, 19.134], [3.67, 4.914, 22.845], [6.897, 6.562, 17.732], [8.918, 7.316, 20.836], [5.421, -0.66, 21.028], [0.258, 7.715, 15.376], [4.821, 8.548, 16.902], [5.418, 4.591, 21.029], [0.183, 8.154, 19.134], [7.169, 8.727, 21.322], [9.186, 7.531, 14.236], [1.921, 6.061, 22.416], [5.459, 2.458, 18.725], [9.104, 5.532, 18.563], [7.633, 7.427, 15.386], [8.918, -0.66, 21.033], [3.279, 7.907, 14.357], [5.42, 0.812, 22.416], [3.668, 5.061, 15.262], [8.919, 0.812, 22.418], [5.419, 6.062, 22.418], [7.168, 4.915, 22.842], [3.304, -0.092, 15.79], [5.322, 0.058, 16.763], [9.311, 7.576, 16.744], [0.17, -0.336, 22.843], [1.92, 0.813, 22.416], [0.923, 0.687, 17.749], [2.256, 2.784, 16.804], [2.001, 7.258, 18.665], [7.168, 3.477, 21.318], [0.433, 1.671, 14.475], [0.17, 3.477, 21.317], [6.723, 8.61, 13.979], [7.14, 3.547, 19.137], [7.285, 5.439, 15.417], [8.788, 7.469, 18.7], [1.922, 4.591, 21.026], [2.892, 6.122, 13.807], [3.665, 7.355, 22.788], [8.918, 2.066, 20.834], [3.414, 4.512, 17.162], [3.931, 3.011, 12.014], [5.689, 4.491, 14.046], [5.324, 4.734, 9.137], [0.503, -0.775, 15.205], [5.398, 3.831, 17.17], [4.194, 5.588, 12.297], [3.985, 1.037, 18.175], [10.059, 0.19, 14.013], [3.278, 4.493, 11.319], [1.043, 6.066, 14.539], [3.323, 8.65, 15.911], [8.909, 1.629, 18.507], [10.213, 3.907, 14.768], [5.83, 0.583, 14.923], [9.267, 3.753, 16.84], [10.408, 4.454, 18.019]]}, "run_times": ["melt and quench of 2 cells with the learned potential PET-MAD, 64 runs (160 atoms): 2,497 to 6,176 s each on 4 vCPUs (AMD EPYC, Intel Xeon).", "r²SCAN relaxation, 125 runs (160 atoms): 102 to 936 s each on 16 vCPUs (AMD EPYC, Intel Xeon).", "HSE06 single point, 4 runs (160 atoms): 386 to 855 s each on 16 vCPUs (AMD EPYC, Intel Xeon)."]}